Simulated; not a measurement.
{"formula": "WTeBr9", "space_group": "P2_1/m", "property": "magnetic ordering temperature, exchange couplings and magnons", "method": {"name": "r²SCAN+U+rVV10 (U = 3 eV on W) fit to collinear orders' energies, with a classical Monte Carlo", "program": "The DFT code and UppASD 6.0.2", "known_error": "On oxides and fluorides with a U it was mostly too low, and came within a quarter of the measured ordering temperature for 7 of 9 in our first test but only 1 of 11 in a second, where it gave 0.1 to 2 times the measured one, and it was far too high for a ferromagnetic iodide."}, "notes": ["The couplings are from the energies of collinear orders, with the relaxed crystal held. 11 runs were made, in cells of up to 44 atoms. The k-meshes have 16 to 36 points.", "The magnons are from linear spin-wave theory without anisotropy.", "The Curie–Weiss temperature is much rougher than an ordering temperature, and can have the wrong sign where couplings compete.", "A coupling's neighbours are the number of such pairs that an atom of its first site has, on average.", "With the same couplings, quantum spins S would have mean-field and Curie–Weiss temperatures (S + 1)/S times as large as these classical ones.", "With a U the couplings and magnons may still be too strong. Classical spins order too low, which can hide that in the temperature.", "The values leave out spin–orbit coupling.", "The remaining notes are on the crystal's structure and ground state.", "The magnetic orders were compared without spin–orbit coupling, which is strong on W, and can change which is lowest.", "r²SCAN+U+rVV10 can choose the wrong magnetic order, or give one to a crystal that really has none."], "caution": "The crystal's structure or ground state is in some doubt; see the notes after the results.", "values": {"neel_temperature_K": 13, "mean_field_temperature_K": 23, "curie_weiss_temperature_K": 9.9, "model_keeps_the_order": true, "magnon_bandwidth_meV": 20, "fastest_magnon_speed_km_per_s": 4.4, "slowest_magnon_speed_km_per_s": 1.9, "mean_spins_with_what_they_induce_μB": {"W": 1.0}, "chief_couplings": [{"pair": "W–W", "distance_Å": 6.36, "neighbours": 2, "spins": "parallel", "J_meV": 1.96}, {"pair": "W–W", "distance_Å": 6.57, "neighbours": 2, "spins": "opposed", "J_meV": -0.91}, {"pair": "W–W", "distance_Å": 8.22, "neighbours": 2, "spins": "opposed", "J_meV": 0.09}, {"pair": "W–W", "distance_Å": 9.45, "neighbours": 2, "spins": "parallel", "J_meV": 0.15}]}, "structure": {"cell": {"a": 6.565, "b": 11.269, "c": 9.857, "beta": 103.03}, "sites": [["W", "2e", 0.1403, 0.25, 0.1404], ["Te", "2e", 0.2621, 0.25, 0.542], ["Br", "2e", 0.502, 0.25, 0.3158], ["Br", "2e", 0.7805, 0.25, 0.0011], ["Br", "2e", 0.9627, 0.25, 0.6641], ["Br", "4f", 0.0326, 0.0956, 0.3055], ["Br", "4f", 0.2566, 0.0918, 0.01], ["Br", "4f", 0.4657, 0.0823, 0.6782]], "relaxed_in": "r²SCAN+U+rVV10 (U = 3 eV on W)", "starting_structure": "a calculated one from the Materials Project"}, "ground_state": {"method": "r²SCAN+U+rVV10", "program": "dft", "energy_above_hull_meV_per_atom": 13, "magnetic_order": "antiferromagnetic"}, "notes_on_the_results": {"notes": ["They are fitted to E = −Σ J e·e over pairs of unit vectors, so a positive J favours parallel spins. There are 4 couplings, out to 9.4 Å, which take in those of longer bonds. The fit misses the energies by 0.04 meV per spin, where those energies span 6.0 meV per spin.", "All of one atom's couplings add up to: W +5.85 meV. In such a sum each counts as positive where it favours this order. In the model, parallel spins lie 1.6 meV per spin above this order, with the structure held.", "In the model this order is stable against every small turn, so no spiral, canting or other order lies lower.", "The remaining notes are on the crystal's structure and ground state.", "The gap in r²SCAN+U+rVV10 may be too narrow, but a U on Mo or W can also open a gap in a crystal that is really a metal."]}, "run_times": {"this_property": ["r²SCAN+U+rVV10 single point, 11 runs (spin-polarised): from 19 s to 37 s (both of those: 44 atoms, 16 k-points) on 16 vCPUs (AMD EPYC), summing to 4.7 min.", "UppASD, classical Heisenberg Monte Carlo temperature scan with the model's ground state and spin waves (4 spins and 16 couplings per cell, supercells of some thousands of spins): 27 s on 16 vCPUs (AMD EPYC).", "Together these used 83 vCPU-minutes."]}}